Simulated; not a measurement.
{"formula": "AgAlO2", "space_group": "Pna2_1", "property": "Seebeck coefficient against doping and temperature", "of": {"carriers": "holes"}, "method": {"name": "Boltzmann equation at a constant relaxation time, on HSE06's bands with spin–orbit coupling, as our own script fitted them to its levels and r²SCAN's", "program": "The DFT code and BoltzTraP2 26.3.1"}, "notes": ["BoltzTraP2 interpolated the bands from 139 k-points that symmetry leaves distinct, and misses further points near the edges by about 1 meV.", "Each mass is that of one parabolic band with as many holes and the same conductivity or Seebeck coefficient.", "The values without an axis are for grains of all orientations side by side.", "While one sign of carrier conducts, the coefficient depends on how the relaxation time changes with energy, and not on its length. The second set of values has scattering in proportion to the density of states, which in doped crystals missed measurements by more, nearly always falling short, and sometimes had the wrong sign.", "Doping only moves the Fermi level in the static crystal's bands, which is crude at 10²¹ per cm³. Phonon drag and polarons are left out, and whether the crystal can be so doped or so heated isn't calculated.", "The remaining notes are on the crystal's structure and ground state.", "A real form can lie above another if it is made at high pressure or temperature. DFT can also misrank two forms, as r²SCAN puts rutile above anatase, and hcp Co above bcc.", "r²SCAN puts Cu's and Ag's filled d levels too high, so such a compound's gap is typically 0.8 to 1.5 eV too narrow, and can close."], "caution": "Some of these results are doubtful; see the notes after them.", "structure": {"cell": {"a": 5.395, "b": 6.97, "c": 5.417}, "sites": [["Ag", "4a", 0.053, 0.135, 0], ["Al", "4a", 0.0643, 0.6245, -0.0002], ["O", "4a", 0.0313, 0.5682, 0.3145], ["O", "4a", 0.1217, 0.1735, 0.4355]], "relaxed_in": "r²SCAN", "starting_structure": "a measured one from the Crystallography Open Database"}, "values": {"net_doping_per_cm3": [1e+18, 1e+19, 1e+20, 1e+21], "seebeck_coefficient_microvolt_per_K": {"300 K": [680, 483, 291, 130], "600 K": [793, 595, 398, 210], "900 K": [848, 649, 451, 257]}, "seebeck_coefficient_with_scattering_by_density_of_states_microvolt_per_K": {"300 K": [585, 387, 198, 49], "600 K": [703, 505, 308, 124], "900 K": [771, 572, 375, 183]}, "seebeck_coefficient_by_axis_microvolt_per_K": {"a": {"300 K": [667, 470, 277, 114], "600 K": [775, 577, 380, 193], "900 K": [834, 636, 438, 244]}, "b": {"300 K": [690, 492, 300, 140], "600 K": [795, 597, 400, 209], "900 K": [840, 641, 443, 247]}, "c": {"300 K": [679, 482, 290, 128], "600 K": [797, 599, 402, 216], "900 K": [856, 658, 460, 266]}}, "conductivity_over_relaxation_time_1e18_per_ohm_m_s": {"300 K": [0.0082, 0.082, 0.8, 6.7], "600 K": [0.0051, 0.051, 0.51, 4.5], "900 K": [0.0035, 0.035, 0.34, 3.2]}, "conductivity_over_relaxation_time_by_axis_1e18_per_ohm_m_s": {"a": {"300 K": [0.0046, 0.046, 0.44, 3.4], "600 K": [0.0025, 0.025, 0.25, 2.1], "900 K": [0.0016, 0.016, 0.16, 1.4]}, "b": {"300 K": [0.0075, 0.075, 0.74, 6.6], "600 K": [0.005, 0.05, 0.49, 4.5], "900 K": [0.0033, 0.033, 0.33, 3.1]}, "c": {"300 K": [0.013, 0.13, 1.2, 10], "600 K": [0.0079, 0.079, 0.78, 7.0], "900 K": [0.0055, 0.055, 0.55, 5.1]}}, "fermi_level_below_the_valence_band_top_eV": {"300 K": [-0.13, -0.07, -0.01, 0.07], "600 K": [-0.35, -0.23, -0.11, 0.02], "900 K": [-0.6, -0.42, -0.24, -0.05]}, "conductivity_mass_in_electron_masses": {"300 K": [3.4, 3.4, 3.5, 4.2], "600 K": [5.5, 5.5, 5.6, 6.2], "900 K": [8.1, 8.1, 8.2, 8.8]}, "seebeck_mass_in_electron_masses": {"300 K": [4.3, 4.3, 4.4, 5.0], "600 K": [5.1, 5.1, 5.1, 5.2], "900 K": [5.2, 5.2, 5.2, 5.2]}, "highest_power_factor_over_relaxation_time_1e10_W_per_m_K2_s": {"300 K": 11, "600 K": 20, "900 K": 21}, "doping_at_that_power_factor_per_cm3": {"300 K": 8e+20, "600 K": 1e+21, "900 K": 1e+21}, "seebeck_coefficient_at_that_power_factor_microvolt_per_K": {"300 K": 141, "600 K": 210, "900 K": 257}, "gap_of_these_bands_eV": 2.35}, "ground_state": {"method": "r²SCAN", "program": "dft", "energy_above_hull_meV_per_atom": 83, "magnetic_order": "none"}, "notes_on_the_results": {"notes": ["The bands are r²SCAN's, corrected by a fit to HSE06's own levels at 38 k-points. Near the edges the fit misses a point that is left out of it by about 2 meV, on average.", "The bands have a gap of 2.35 eV, against a gap of 1.23 eV in r²SCAN with spin–orbit coupling.", "Within 0.3 eV of their top, the valence bands have maxima at the zone-boundary point k = (0, 0.5, 0.5) (one valley), at the zone-boundary point k = (0, 0.5, 0.5) (one valley, 0.04 eV lower), at the zone-boundary point k = (0.5, 0.5, 0.5) (one valley, with one spin, 0.14 eV lower), at a point near k = (0.25, 0.5, 0.47) (2 valleys, 0.16 eV lower) and further off at other points. Here k is in the reciprocal axes of the conventional cell. Valleys with a barrier of under 15 meV between them count as one. Where the coupling parts the spins, a valley that is named for a point may lie beside it.", "The highest power factor is sought among the dopings of 10¹⁷ to 10²¹ per cm³ that give the coefficient the carriers' own sign, and leave the Fermi level within 0.5 eV of the gap. At 600 and 900 K it is still rising at one of those limits.", "The remaining notes are on the crystal's structure and ground state.", "The crystal lies 83 meV per atom above another structure of this formula, a measured one (COD 1509232) in space group P6_3/mmc."], "on_the_method": {"known_error": "In our only tests with gaps over 1 eV in r²SCAN, on three oxides and TiCoSb, whose gaps reach 2.2 eV, it fell short of all 14 measured coefficients, typically by a third."}}, "run_times": {"this_property": ["r²SCAN+SOC single point with band energies, 5 runs (16 atoms, 54 k-points): from 19 s (bands at 29 k-points) to 36 s (bands at 87 k-points) on 16 vCPUs (AMD EPYC), summing to 2.1 min.", "Gaussian-process model of a hybrid's correction to the bands, 3 runs: 1 to 2 s each on 4 vCPUs (Intel Xeon), summing to 4 s.", "HSE06+SOC single point with band energies, 3 runs (16 atoms, 3×3×3 k-mesh, light settings): from 3.0 min (bands at 9 k-points) to 5.0 min (bands at 12 k-points) on 16 vCPUs (AMD EPYC), summing to 11 min.", "BoltzTraP2, band interpolation and Boltzmann transport (16 atoms, 26 bands, 139 irreducible k-points): 8 s on 4 vCPUs (AMD EPYC).", "BoltzTraP2, band interpolation and search for valleys (16 atoms, 26 bands, 139 irreducible k-points): 3 s on 4 vCPUs (AMD EPYC).", "Together these used 3.6 vCPU-hours."]}}